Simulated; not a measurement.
{"formula": "Lu(SeO3)F", "space_group": "P2_1/m", "property": "point defect", "of": {"defect": "Hf on Lu's site"}, "method": {"name": "r²SCAN supercell at one k-point, searched from several starting structures in PBEsol, relaxed in VASP, given its energies by single points in our DFT code, corrected for its size, and set against HSE06's band edges", "program": "VASP 6.6.1 for the supercells' structures, with our DFT code for their energies, our DFT code for the band edges and the permittivity, and pydefect 0.10.1 for the correction", "known_error": "Twenty donors' levels were 0.15 eV from measured ones on average, but the seven deeper than 0.1 eV were 0.4 off and the worst 1.4; formation energies were 0.5 eV off for Schottky and Frenkel pairs, nearly all in halides, and a like calculation of neutral oxygen vacancies was 0.8 eV off. All those tests but the oxygen vacancies' had VASP's energies for the supercells, and not our DFT code's. The cells weren't relaxed again in our DFT code, which would usually change the energies only slightly. A capture's relaxation and emission peak are more sensitive to that."}, "notes": ["Charges from +1 to −1 were calculated, in a supercell of 48 atoms whose images lie 9.5 Å apart. There, at one mean-value k-point, away from Γ, VASP relaxed eleven defect structures with PBEsol, and then, with r²SCAN, the best at each charge that the defect held. A relaxation stops, often at its first step in the second functional, once it is predicted to gain under 4 meV more in the first or 8 meV in the second, and that gain is counted. One that runs out of steps may have up to 50 meV left. The size correction (after Kumagai and Oba) uses a static permittivity of 4.9 to 10.1 by axis.", "Where Hf has a partly filled d or f shell, its levels are less sure, since r²SCAN misplaces such a shell.", "Spin–orbit coupling is left out, though it is strong in the 5d shell of Hf, so any level or spin that involves that shell is less sure.", "The remaining notes are on the crystal's structure and ground state.", "The gap in r²SCAN is typically 20 to 30% too narrow, by our tests."], "caution": "Some of these results are doubtful; see the notes after them.", "values": {"host_band_gap_eV": 5.41, "stable_charges": [1, 0, -1], "transition_levels": [{"charges": "+1/0", "above_valence_band_eV": 3.65, "below_conduction_band_eV": 1.77}, {"charges": "0/-1", "above_valence_band_eV": 3.73, "below_conduction_band_eV": 1.68}], "formation_energy_with_fermi_level_at_valence_band_top_eV": {"+1": -1.59, "0": 2.06, "-1": 5.79}, "formation_energy_with_fermi_level_in_mid_gap_eV": 1.12, "growth_for_these_energies": {"favours_the_defect": "most", "chemical_potentials_from_elements_at_0_K_eV": {"Hf": -8.96, "Lu": -8.59}, "in_equilibrium_with": ["elemental Se", "solid LuF₃ (structure by analogy)", "solid Lu₃(SeO₃)₄F", "solid HfO₂ from the Materials Project", "solid Hf(SeO₃)₂ (structure by analogy)"]}, "unpaired_electrons": {"+1": 0, "0": 1, "-1": 0}, "capture_of_a_carrier": {"charge_before": 0, "captures": "hole", "zero_phonon_line_eV": 3.65, "relaxation_energy_eV": 2.16, "mean_phonon_energy_meV": 43, "huang_rhys_factor": 50.4, "classical_barrier_to_nonradiative_capture_eV": 0.26, "emission_peak_if_radiative_eV": 1.49, "emission_width_at_300_K_eV": 0.87}}, "structure": {"cell": {"a": 4.304, "b": 6.89, "c": 6.485, "beta": 95.08}, "sites": [["Lu", "2e", 0.0382, 0.25, 0.129], ["Se", "2e", 0.8181, 0.25, 0.6472], ["O", "2e", 0.0809, 0.25, 0.4732], ["O", "4f", 0.0499, 0.5725, 0.1796], ["F", "2e", 0.5372, 0.25, 0.1368]], "relaxed_in": "r²SCAN", "starting_structure": "a calculated one from the Materials Project"}, "ground_state": {"method": "r²SCAN", "program": "our DFT code", "energy_above_hull_meV_per_atom": 2, "magnetic_order": "none"}, "notes_on_the_results": {"notes": ["Aligned by the mean electrostatic potential, HSE06's valence-band top lies 0.61 eV below r²SCAN's, and its conduction-band bottom 0.48 eV above r²SCAN's, whose gap is 4.32 eV with the supercell's settings. Unless it is said below, a deep level stays put while those edges move, so its depth changes by that edge's shift.", "The formation energies and levels are from single points in our DFT code with r²SCAN, at the same k-point, on the structures that VASP relaxed: the perfect cell's and the defect's at charges of +1, 0 and −1. The elements' energies are our DFT code's too, as the chemical potentials are. The structures, the spins, the orbitals that decide which states count and the relaxation that follows a capture are VASP's. So are r²SCAN's own gap and band edges above, and the energy by which the perfect crystal traps a carrier, which therefore compares only roughly with the energies here.", "At a charge of +1, it has 2 F at 2.02 Å and 5 O at 2.10 to 2.23 Å, where Lu had 2 F at 2.15 Å and 5 O at 2.22 to 2.35 Å. At a charge of 0, with one unpaired electron and 55% of the atoms' spin on one Se, it has 5 O at 1.97 to 2.26 Å and 2 F at 2.05 Å, where Lu had 2 F at 2.15 Å and 5 O at 2.22 to 2.35 Å. At a charge of −1, it has 5 O at 1.88 to 2.32 Å and 2 F at 2.07 Å, where Lu had 2 F at 2.15 Å and 5 O at 2.22 to 2.35 Å, and lies 0.3 Å off the site, and one Se atom has moved 0.9 Å off its site.", "These energies put the crystal 2 meV per atom above its competing phases of other formulas, which is within the functional's error, so it is taken as level with them, which narrows the chemical potentials' range or fixes them.", "At a charge of 0 the defect can capture a hole from the valence-band top, which frees 3.65 eV. The atoms then move, by 4.9 amu^½ Å in mass-weighted distance, and give 2.16 eV to phonons, so the emission peaks at 1.49 eV. Of that relaxation, 0.38 eV is the correction for the cell's size, mostly for the ions' polarisation beyond it. The motion and its forces are only those within the cell. By the forces that set off that motion, the phonons' mean energy is 43 meV, and so the Huang–Rhys factor is 50. That makes the band 0.72 eV wide at half its height in the cold, and 0.87 eV at 300 K. The two states' parabolas cross 0.26 eV up, which is the classical barrier to capture without light. Any error in HSE06's gap passes into these energies. Stiff modes rule the phonons' mean energy, so the Huang–Rhys factor is a lower bound. This isn't the light of a transition within Hf's own d or f shells, which wasn't calculated. The hole is taken from its band's edge, though by this method it first traps itself in this crystal, by 0.58 eV, which would lower the zero-phonon line by as much. In our tests in GaN, this method's emission peaks were 0.15 to 0.9 eV too low.", "F₂ and O₂ are taken as no richer than at 1000 K and 1 bar, and all else is at 0 K. With the Fermi level less than 1.59 eV above the valence-band top its energy is below zero, so it would form until it had pushed the Fermi level back.", "The charge 0 is stable by only 0.04 eV, which is within this method's error, so it may not be stable at all. Each charge's spin was chosen at a k-point that splits degenerate levels, and in PBEsol unless another came close there, so a higher one may be the true one. Only the nearest neighbours are listed, so longer bonds may be left out. HSE06 often makes so wide a gap too narrow, by a few tenths of an eV or, in the widest, by over 2 eV, so levels may lie further from one edge or both than is given, and one just inside the true gap may be missed. The edges' error also passes into the formation energies of charged states, and of those with a shallow or localised carrier.", "Another form of this crystal is 1 meV per atom lower, so this one may be unstable to a distortion that this supercell can't hold."]}, "run_times": {"this_property": ["Our DFT code, r²SCAN single point (12 atoms, 48 k-points): 7 s on 4 vCPUs (AMD EPYC).", "Our DFT code, HSE06 single point with band energies (12 atoms, 36 k-points, bands at 2 k-points): 46 s on 16 vCPUs (Intel Xeon).", "Our DFT code, r²SCAN single point with band energies (12 atoms, 112 k-points, bands at 4 k-points): 7 s on 4 vCPUs (AMD EPYC).", "Our DFT code, r²SCAN DFPT Γ-point phonons, permittivity and Born charges with their ground state (12 atoms, 48 k-points, further k-points of its own for the field's response): 30 s on 16 vCPUs (AMD EPYC).", "pydefect, finite-size charge corrections, 12 runs: 2 to 3 s each on 4 vCPUs, summing to 30 s.", "Our DFT code, r²SCAN single point, 4 runs (48 atoms, 1 k-point): from 12 s to 27 s (spin-polarised) on 4 vCPUs (Intel Xeon), summing to 66 s.", "Its runs, timed or not, include those on the perfect crystal, and any on an element, but not those behind its hull of competing phases."]}}